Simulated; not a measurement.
{"material": "SrHfO₃/BaSnO₃ on BaSnO₃(001)", "family": "junctions of perovskite oxides", "design": {"substrate": "BaSnO3", "face": "001", "first": "SrHfO3", "second": "BaSnO3"}, "junction": "SrHfO₃/BaSnO₃ on BaSnO₃(001)", "structure": "perovskite", "substrate": "BaSnO₃", "face": "(001)", "method": {"program": "dft", "version": "0.2.0 for most permittivities and relaxations of superlattices", "settings": "PAW at 520 eV. Each layer is relaxed in r²SCAN as a strained bulk crystal. Its band edges are those of a dielectric-dependent hybrid, which is PBE0 with its share of exact exchange set once to the inverse of the layer's electronic permittivity in r²SCAN. r²SCAN adds the shifts from a finer k-mesh and from spin–orbit coupling. The potentials at the atoms of an r²SCAN superlattice line up the two layers, whose middles are held while the interfaces relax, and the barriers are the mean of its two interfaces'."}, "check_against_measurements": {"summary": "The barrier for holes was compared with five measured junctions (Schafranek et al., 2011; Treske et al., 2015; Baniecki et al., 2017; Kim et al., 2019; Hoffmann et al., 2026), which are too few for a verdict. Two of the five are photoemission values that their authors think 0.3 and 0.4 eV too small, and two more junctions were left out since laboratories disagree. Its mean error was 0.58 eV in a value, more than the measured values' mean size of 0.34 eV, and 0.43 eV in a change between two junctions, which beats predicting no change (0.73 eV) only through one of the five. Two barriers calculated as 1.1 eV were measured as 0.16 and 0.30 eV, and one calculated as −0.54 eV as 0.15 eV. HSE06, which hadn't been chosen beforehand, did better on the same five, with 0.37 eV in a value and 0.16 eV in a change. The barrier for electrons did worse than predicting no change, with a mean error of 1.2 eV on six junctions, whose values were derived from valence offsets and gaps, or from tunnelling fits that their authors call underestimates (Kim et al., 2017 and 2019; Cho et al., 2021). Alloys and the gaps are unchecked.", "properties": {"barrier for holes": {"bar": "missed, with too few cases, an error in a change of 0.43 eV, against a bar of 0.35 and 0.73 for predicting no change, and an error in a value of 0.58 eV, against a bar of 0.17", "least_change_taken_as_resolved": "0.75 eV"}}, "failed": {"barrier for electrons": "an error in a change of 0.83 eV, against a bar of 0.13 and 0.27 for predicting no change"}}, "warnings": "An alloy is one small ordered cell, the interfaces are undoped, and the atoms don't vibrate. Whether a layer could be grown, or would relax its strain, separate or take another structure, is untested. Each bulk layer keeps a centre of inversion, so a ferroelectric is calculated unpolarised. The superlattice's free planes can polarise. In five junctions with a titanate, barring their moves in the plane changed the r²SCAN line-up by up to 0.05 eV. Relaxed in the DFT code's r²SCAN, eleven alloys' lattice constants lay from 0.1% below to 0.8% above the interpolated ones, so an alloy's strains can be out by that much. Two B cations in equal amounts are in rock-salt order, whose gap may be far from a random alloy's. The layers share an AO plane at one interface and a BO₂ plane at the other, and the barriers are the mean of the two. Those planes leave no charge even where the cations' valences differ, so any electron gas is left out.", "definitions": "The barrier for electrons is the second layer's conduction edge less the first's, and that for holes is the first's valence edge less the second's. Of the four methods, the last is the result, and the only one that the check against measurements speaks of. The substrate only sets the lattice in the plane. Strain is positive under tension, against a lattice that in an alloy is interpolated linearly between calculated ones.", "barriers_from_the_first_layer_into_the_second_eV": {"r²SCAN": {"electrons": -3.155, "holes": -0.027}, "HSE06": {"electrons": -3.367, "holes": 0.083}, "dielectric-dependent hybrid": {"electrons": -3.459, "holes": -0.024}, "that hybrid with spin–orbit coupling": {"electrons": -3.383, "holes": 0.031}}, "calculated_alignment": "between straddling and staggered, as one barrier is under 0.1 eV", "layers": [{"material": "SrHfO₃", "is_an_ordered_model_of_an_alloy": false, "strains_along_the_cell_vectors_in_the_plane_percent": [1.07, 1.07], "principal_strains_in_the_plane_percent": [1.07, 1.07], "strain_along_the_growth_percent": -0.73, "mean_bonds_A": {"Hf–O": 2.091}, "mean_B_O_B_angles_degrees": {"in the plane": 159.4, "across the plane": 156.1}, "electronic_permittivity_r2scan": 4.08, "share_of_exact_exchange": 0.245, "orbitals_of_the_edges_r2scan": {"valence": {"O 2p": 0.98, "Hf 5p": 0.008, "Hf 4f": 0.009}, "conduction": {"O 2p": 0.017, "Hf 5d": 0.964, "Sr 5s": 0.013}}, "gap_eV": {"r²SCAN": 4.749, "HSE06": 5.799, "dielectric-dependent hybrid": 6.513, "that hybrid with spin–orbit coupling": 6.383}, "structure_before_relaxing_A": {"symbols": ["O", "O", "O", "O", "O", "O", "O", "O", "O", "O", "O", "O", "Hf", "Hf", "Hf", "Hf", "Sr", "Sr", "Sr", "Sr"], "cell": [[5.842, 0.0, 0.0], [0.0, 5.842, 0.0], [0.0, 0.0, 8.12184]], "positions": [[1.31445, 1.60655, -0.20305], [4.23545, 1.31445, 0.20305], [1.60655, 4.52755, -0.20305], [4.52755, 4.23545, 0.20305], [0.292094, 0.0, 2.03046], [2.628906, 2.921, 2.03046], [1.31445, 1.60655, 4.26397], [4.23545, 1.31445, 3.85787], [1.60655, 4.52755, 4.26397], [4.52755, 4.23545, 3.85787], [-0.292094, 0.0, 6.09138], [3.213094, 2.921, 6.09138], [0.0, 0.0, 0.0], [2.921, 2.921, 0.0], [0.0, 0.0, 4.06092], [2.921, 2.921, 4.06092], [2.921, 0.0, 2.03046], [0.0, 2.921, 2.03046], [2.921, 0.0, 6.09138], [0.0, 2.921, 6.09138]]}, "structure_after_relaxing_A": {"symbols": ["O", "O", "O", "O", "O", "O", "O", "O", "O", "O", "O", "O", "Hf", "Hf", "Hf", "Hf", "Sr", "Sr", "Sr", "Sr"], "cell": [[5.842, 0.0, 0.0], [0.0, 5.842, 0.0], [0.0, 0.0, 8.114506]], "positions": [[1.305568, 1.616589, 7.810839], [4.226568, 1.304411, 0.303667], [1.615432, 4.537589, 7.810839], [4.536432, 4.225411, 0.303667], [0.420708, 0.085064, 2.028626], [2.500292, 3.006064, 2.028626], [1.305568, 1.616589, 4.36092], [4.226568, 1.304411, 3.753586], [1.615432, 4.537589, 4.36092], [4.536432, 4.225411, 3.753586], [5.421292, -0.085064, 6.085879], [3.341708, 2.835936, 6.085879], [-0.0, 0.0, 0.0], [2.921, 2.921, 0.0], [0.0, 0.0, 4.057253], [2.921, 2.921, 4.057253], [2.95362, -0.138967, 2.028626], [-0.03262, 2.782033, 2.028626], [2.88838, 0.138967, 6.085879], [0.03262, 3.059967, 6.085879]]}}, {"material": "BaSnO₃", "is_an_ordered_model_of_an_alloy": false, "strains_along_the_cell_vectors_in_the_plane_percent": [0.0, 0.0], "principal_strains_in_the_plane_percent": [0.0, 0.0], "strain_along_the_growth_percent": 0.01, "mean_bonds_A": {"Sn–O": 2.066}, "mean_B_O_B_angles_degrees": {"in the plane": 180.0, "across the plane": 180.0}, "electronic_permittivity_r2scan": 4.35, "share_of_exact_exchange": 0.23, "orbitals_of_the_edges_r2scan": {"valence": {"O 2p": 1.0}, "conduction": {"O 2s": 0.264, "Sn 5s": 0.685, "Ba 5s": 0.006, "Ba 6s": 0.045}}, "gap_eV": {"r²SCAN": 1.566, "HSE06": 2.514, "dielectric-dependent hybrid": 3.029, "that hybrid with spin–orbit coupling": 3.031}, "structure_before_relaxing_A": {"symbols": ["O", "O", "O", "O", "O", "O", "O", "O", "O", "O", "O", "O", "Sn", "Sn", "Sn", "Sn", "Ba", "Ba", "Ba", "Ba"], "cell": [[5.842, 0.0, 0.0], [0.0, 5.842, 0.0], [0.0, 0.0, 8.262]], "positions": [[1.31445, 1.60655, -0.206546], [4.23545, 1.31445, 0.206546], [1.60655, 4.52755, -0.206546], [4.52755, 4.23545, 0.206546], [0.292106, 0.0, 2.0655], [2.628894, 2.921, 2.0655], [1.31445, 1.60655, 4.337546], [4.23545, 1.31445, 3.924454], [1.60655, 4.52755, 4.337546], [4.52755, 4.23545, 3.924454], [-0.292106, 0.0, 6.1965], [3.213106, 2.921, 6.1965], [0.0, 0.0, 0.0], [2.921, 2.921, 0.0], [0.0, 0.0, 4.131], [2.921, 2.921, 4.131], [2.921, 0.0, 2.0655], [0.0, 2.921, 2.0655], [2.921, 0.0, 6.1965], [0.0, 2.921, 6.1965]]}, "structure_after_relaxing_A": {"symbols": ["O", "O", "O", "O", "O", "O", "O", "O", "O", "O", "O", "O", "Sn", "Sn", "Sn", "Sn", "Ba", "Ba", "Ba", "Ba"], "cell": [[5.842, 0.0, 0.0], [0.0, 5.842, 0.0], [0.0, 0.0, 8.262715]], "positions": [[1.460458, 1.460565, 8.26254], [4.381458, 1.460435, 0.000175], [1.460542, 4.381565, 8.26254], [4.381542, 4.381435, 0.000175], [0.000294, 3.1e-05, 2.065679], [2.920706, 2.921031, 2.065679], [1.460458, 1.460565, 4.131533], [4.381458, 1.460435, 4.131183], [1.460542, 4.381565, 4.131533], [4.381542, 4.381435, 4.131183], [5.841706, -3.1e-05, 6.197037], [2.921294, 2.920969, 6.197037], [0.0, 0.0, 0.0], [2.921, 2.921, 0.0], [0.0, 0.0, 4.131358], [2.921, 2.921, 4.131358], [2.921014, 0.000143, 2.065679], [-1.4e-05, 2.921143, 2.065679], [2.920986, -0.000143, 6.197037], [1.4e-05, 2.920857, 6.197037]]}}], "superlattice": {"thicknesses_A": {"BaSnO₃": 22.7, "SrHfO₃": 26.4}, "atoms_held": [1, 3, 6, 8, 11, 14, 17, 20, 23, 26, 29, 31, 34, 36, 39, 42, 45, 48, 51, 53, 56, 59, 63, 66, 70, 73, 76, 79, 82, 85, 89, 92, 95, 98, 102, 105, 108, 111, 115, 118], "structure_before_relaxing_A": {"symbols": ["O", "O", "O", "O", "O", "O", "O", "O", "O", "O", "O", "O", "O", "O", "O", "O", "O", "O", "O", "O", "O", "O", "O", "O", "O", "O", "O", "O", "O", "O", "O", "O", "O", "Sn", "Sn", "Sn", "Sn", "Sn", "Sn", "Sn", "Sn", "Sn", "Sn", "Sn", "Ba", "Ba", "Ba", "Ba", "Ba", "Ba", "Ba", "Ba", "Ba", "Ba", "Ba", "O", "O", "O", "O", "O", "O", "O", "O", "O", "O", "O", "O", "O", "O", "O", "O", "O", "O", "O", "O", "O", "O", "O", "O", "O", "O", "O", "O", "O", "O", "O", "O", "O", "O", "O", "O", "O", "O", "O", "Hf", "Hf", "Hf", "Hf", "Hf", "Hf", "Hf", "Hf", "Hf", "Hf", "Hf", "Hf", "Hf", "Sr", "Sr", "Sr", "Sr", "Sr", "Sr", "Sr", "Sr", "Sr", "Sr", "Sr", "Sr", "Sr"], "cell": [[5.842, 0.0, 0.0], [0.0, 5.842, 0.0], [0.0, 0.0, 49.094611]], "positions": [[1.460458, 1.460565, 49.094435], [1.460458, 1.460565, 8.26254], [1.460458, 1.460565, 16.525255], [4.381458, 1.460435, 8.26289], [4.381458, 1.460435, 16.525605], [1.460542, 4.381565, 49.094435], [1.460542, 4.381565, 8.26254], [1.460542, 4.381565, 16.525255], [4.381542, 4.381435, 8.26289], [4.381542, 4.381435, 16.525605], [0.000294, 3.1e-05, 2.065679], [0.000294, 3.1e-05, 10.328394], [0.000294, 3.1e-05, 18.591109], [2.920706, 2.921031, 2.065679], [2.920706, 2.921031, 10.328394], [2.920706, 2.921031, 18.591109], [1.460458, 1.460565, 4.131533], [1.460458, 1.460565, 12.394248], [1.460458, 1.460565, 20.656963], [4.381458, 1.460435, 4.131183], [4.381458, 1.460435, 12.393898], [4.381458, 1.460435, 20.656613], [1.460542, 4.381565, 4.131533], [1.460542, 4.381565, 12.394248], [1.460542, 4.381565, 20.656963], [4.381542, 4.381435, 4.131183], [4.381542, 4.381435, 12.393898], [4.381542, 4.381435, 20.656613], [5.841706, 5.841969, 6.197037], [5.841706, 5.841969, 14.459752], [2.921294, 2.920969, 6.197037], [2.921294, 2.920969, 14.459752], [2.921294, 2.920969, 22.722467], [-0.0, 0.0, -0.0], [-0.0, 0.0, 8.262715], [-0.0, 0.0, 16.52543], [2.921, 2.921, 8.262715], [2.921, 2.921, 16.52543], [-0.0, 0.0, 4.131358], [-0.0, 0.0, 12.394073], [-0.0, 0.0, 20.656788], [2.921, 2.921, 4.131358], [2.921, 2.921, 12.394073], [2.921, 2.921, 20.656788], [2.921014, 0.000143, 2.065679], [2.921014, 0.000143, 10.328394], [2.921014, 0.000143, 18.591109], [5.841986, 2.921143, 2.065679], [5.841986, 2.921143, 10.328394], [5.841986, 2.921143, 18.591109], [2.920986, 5.841857, 6.197037], [2.920986, 5.841857, 14.459752], [1.4e-05, 2.920857, 6.197037], [1.4e-05, 2.920857, 14.459752], [1.4e-05, 2.920857, 22.722467], [1.305568, 1.616589, 24.447426], [1.305568, 1.616589, 32.561932], [1.305568, 1.616589, 40.676438], [4.226568, 1.304411, 25.05476], [4.226568, 1.304411, 33.169266], [4.226568, 1.304411, 41.283772], [4.226568, 1.304411, 0.303667], [1.615432, 4.537589, 24.447426], [1.615432, 4.537589, 32.561932], [1.615432, 4.537589, 40.676438], [4.536432, 4.225411, 25.05476], [4.536432, 4.225411, 33.169266], [4.536432, 4.225411, 41.283772], [4.536432, 4.225411, 0.303667], [0.420708, 0.085064, 26.779719], [0.420708, 0.085064, 34.894225], [0.420708, 0.085064, 43.008731], [2.500292, 3.006064, 26.779719], [2.500292, 3.006064, 34.894225], [2.500292, 3.006064, 43.008731], [1.305568, 1.616589, 29.112013], [1.305568, 1.616589, 37.226519], [1.305568, 1.616589, 45.341025], [4.226568, 1.304411, 28.504679], [4.226568, 1.304411, 36.619185], [4.226568, 1.304411, 44.733691], [1.615432, 4.537589, 29.112013], [1.615432, 4.537589, 37.226519], [1.615432, 4.537589, 45.341025], [4.536432, 4.225411, 28.504679], [4.536432, 4.225411, 36.619185], [4.536432, 4.225411, 44.733691], [5.421292, 5.756936, 22.722466], [5.421292, 5.756936, 30.836972], [5.421292, 5.756936, 38.951478], [5.421292, 5.756936, 47.065984], [3.341708, 2.835936, 30.836972], [3.341708, 2.835936, 38.951478], [3.341708, 2.835936, 47.065984], [-0.0, 0.0, 24.751093], [-0.0, 0.0, 32.865599], [-0.0, 0.0, 40.980105], [2.921, 2.921, 24.751093], [2.921, 2.921, 32.865599], [2.921, 2.921, 40.980105], [2.921, 2.921, 0.0], [-0.0, 0.0, 28.808346], [-0.0, 0.0, 36.922852], [-0.0, 0.0, 45.037358], [2.921, 2.921, 28.808346], [2.921, 2.921, 36.922852], [2.921, 2.921, 45.037358], [2.95362, 5.703033, 26.779719], [2.95362, 5.703033, 34.894225], [2.95362, 5.703033, 43.008731], [5.80938, 2.782033, 26.779719], [5.80938, 2.782033, 34.894225], [5.80938, 2.782033, 43.008731], [2.88838, 0.138967, 22.722466], [2.88838, 0.138967, 30.836972], [2.88838, 0.138967, 38.951478], [2.88838, 0.138967, 47.065984], [0.03262, 3.059967, 30.836972], [0.03262, 3.059967, 38.951478], [0.03262, 3.059967, 47.065984]]}, "structure_after_relaxing_A": {"symbols": ["O", "O", "O", "O", "O", "O", "O", "O", "O", "O", "O", "O", "O", "O", "O", "O", "O", "O", "O", "O", "O", "O", "O", "O", "O", "O", "O", "O", "O", "O", "O", "O", "O", "Sn", "Sn", "Sn", "Sn", "Sn", "Sn", "Sn", "Sn", "Sn", "Sn", "Sn", "Ba", "Ba", "Ba", "Ba", "Ba", "Ba", "Ba", "Ba", "Ba", "Ba", "Ba", "O", "O", "O", "O", "O", "O", "O", "O", "O", "O", "O", "O", "O", "O", "O", "O", "O", "O", "O", "O", "O", "O", "O", "O", "O", "O", "O", "O", "O", "O", "O", "O", "O", "O", "O", "O", "O", "O", "O", "Hf", "Hf", "Hf", "Hf", "Hf", "Hf", "Hf", "Hf", "Hf", "Hf", "Hf", "Hf", "Hf", "Sr", "Sr", "Sr", "Sr", "Sr", "Sr", "Sr", "Sr", "Sr", "Sr", "Sr", "Sr", "Sr"], "cell": [[5.842, 0.0, 0.0], [0.0, 5.842, 0.0], [0.0, 0.0, 49.094611]], "positions": [[1.418761, 1.492413, 48.892378], [1.460458, 1.460565, 8.26254], [1.452294, 1.469031, 16.500224], [4.381458, 1.460435, 8.26289], [4.377338, 1.458619, 16.559426], [1.482261, 4.421863, 48.893414], [1.460542, 4.381565, 8.26254], [1.464894, 4.387744, 16.487226], [4.381542, 4.381435, 8.26289], [4.387211, 4.375851, 16.550182], [0.138613, 0.001054, 2.066157], [0.000294, 3.1e-05, 10.328394], [0.083938, -0.017295, 18.588587], [2.802161, 2.921967, 2.081612], [2.920706, 2.921031, 10.328394], [2.829089, 2.936276, 18.58859], [1.463667, 1.456313, 4.190894], [1.460458, 1.460565, 12.394248], [1.507159, 1.414139, 20.759823], [4.386563, 1.462182, 4.078945], [4.381458, 1.460435, 12.393898], [4.405287, 1.485157, 20.533364], [1.456571, 4.379962, 4.19147], [1.460542, 4.381565, 12.394248], [1.466027, 4.389304, 20.785478], [4.381726, 4.38582, 4.078666], [4.381542, 4.381435, 12.393898], [4.343306, 4.421161, 20.585355], [5.805506, 5.842464, 6.200047], [5.841706, 5.841969, 14.459752], [2.958314, 2.921313, 6.198329], [2.921294, 2.920969, 14.459752], [3.094167, 2.844268, 22.684893], [-0.0164, 0.011878, -0.013594], [0.0, 0.0, 8.262715], [0.006222, -1.3e-05, 16.524432], [2.921, 2.921, 8.262715], [2.913246, 2.923547, 16.523892], [0.01101, 0.000773, 4.133194], [0.0, 0.0, 12.394073], [-0.010037, 0.005567, 20.6538], [2.911779, 2.922175, 4.135256], [2.921, 2.921, 12.394073], [2.93378, 2.924052, 20.651201], [2.928886, 0.003479, 2.088943], [2.921014, 0.000143, 10.328394], [2.9218, 0.004294, 18.590495], [5.836352, 2.921492, 2.086336], [5.841986, 2.921143, 10.328394], [5.839249, 2.925635, 18.578082], [2.923832, 5.842438, 6.201424], [2.920986, 5.841857, 14.459752], [-0.001857, 2.921323, 6.201101], [1.4e-05, 2.920857, 14.459752], [0.013045, 2.937878, 22.669919], [1.316977, 1.617281, 24.620003], [1.305568, 1.616589, 32.561932], [1.304259, 1.617116, 40.677205], [4.24565, 1.305462, 24.979015], [4.226568, 1.304411, 33.169266], [4.223596, 1.301867, 41.282837], [4.348952, 1.42805, 0.136087], [1.683121, 4.58603, 24.497164], [1.615432, 4.537589, 32.561932], [1.615973, 4.538996, 40.676604], [4.564951, 4.212232, 24.98042], [4.536432, 4.225411, 33.169266], [4.538813, 4.222715, 41.282714], [4.413186, 4.356409, 0.131468], [0.38339, 0.030127, 26.783324], [0.420708, 0.085064, 34.894225], [0.410501, 0.08847, 43.008351], [2.545233, 3.038165, 26.779639], [2.500292, 3.006064, 34.894225], [2.506588, 3.010677, 43.002578], [1.299911, 1.621534, 29.081759], [1.305568, 1.616589, 37.226519], [1.267755, 1.655084, 45.308599], [4.220085, 1.293158, 28.498352], [4.226568, 1.304411, 36.619185], [4.198657, 1.27953, 44.766407], [1.622365, 4.538894, 29.118153], [1.615432, 4.537589, 37.226519], [1.652568, 4.575187, 45.308249], [4.553411, 4.207308, 28.531689], [4.536432, 4.225411, 36.619185], [4.561936, 4.199986, 44.768777], [5.599552, 5.859922, 22.687964], [5.422109, 5.764104, 30.839399], [5.421292, 5.756936, 38.951478], [5.499753, 5.788852, 47.063506], [3.340587, 2.823861, 30.838276], [3.341708, 2.835936, 38.951478], [3.254237, 2.86395, 47.060608], [0.03597, -0.019518, 24.756297], [0.0, 0.0, 32.865599], [-0.001943, -0.000832, 40.978195], [2.917282, 2.909972, 24.757629], [2.921, 2.921, 32.865599], [2.922151, 2.92034, 40.976307], [2.939842, 2.935133, -0.013857], [-0.003668, -0.004571, 28.812577], [0.0, 0.0, 36.922852], [0.011135, -0.006403, 45.035652], [2.931159, 2.925321, 28.811393], [2.921, 2.921, 36.922852], [2.906355, 2.914233, 45.02734], [2.946006, 5.714017, 26.741493], [2.95362, 5.703033, 34.894225], [2.949707, 5.697019, 43.013919], [5.830552, 2.781704, 26.77929], [5.80938, 2.782033, 34.894225], [5.810672, 2.775715, 43.014409], [2.938228, 0.042448, 22.624208], [2.888899, 0.141439, 30.834289], [2.88838, 0.138967, 38.951478], [2.915008, 0.093173, 47.094214], [0.034853, 3.058681, 30.831698], [0.03262, 3.059967, 38.951478], [-0.005404, 3.012075, 47.093838]]}}, "run_times": ["r²SCAN relaxation of a strained layer in the DFT code, 4 runs (20 atoms): 28 to 72 s each on 16 vCPUs (AMD EPYC, Intel Xeon).", "r²SCAN bands and permittivity of a strained layer in the DFT code, 2 runs (20 atoms): 57 to 76 s each on 16 vCPUs (AMD EPYC).", "r²SCAN, HSE06, dielectric-dependent hybrid and spin–orbit levels of a strained layer in the DFT code, 2 runs (20 atoms): 113 to 359 s each on 16 vCPUs (AMD EPYC, Intel Xeon).", "r²SCAN relaxation of the superlattice (120 atoms): 242 s on 16 vCPUs (AMD EPYC)."]}